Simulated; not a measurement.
{"material": "PdAs₂ on 3C-SiC(110)", "family": "contacts to silicon carbide", "design": {"semiconductor": "3C-SiC", "face": "(110)", "contact": "PdAs2"}, "name": "PdAs₂ on 3C-SiC(110)", "semiconductor": "3C-SiC", "semiconductor_face": "(110)", "contact": "PdAs2", "contact_structure": "relaxed from COD 9012346", "contact_space_group": "Pa-3", "spin": "none, so any magnetic order is left out", "terminating_element": null, "segregated_element": null, "method": "Periodic cells of alternating semiconductor and contact, each with two interfaces and its own orientation of the contact, which takes the strain. The learned potential PET-MAD chose each cell's endings and arrangement. Our DFT code then relaxed all but the semiconductor's middle in r²SCAN (PAW, 480 eV). A barrier joins r²SCAN's Fermi level to the bulk's HSE06 band edges through the electrostatic potential in that middle, with spin–orbit coupling in the valence edge. It and the interface energy are means of the cell's two interfaces. The interface energy is against the bulk semiconductor and the strained contact, whose strain energy is the learned potential's, at the chemical potentials given, which are in the middle of any range that is left free, and against the pure element for any added atoms. That with no reservoir has each cell at the potentials that favour it least, of those that the two crystals allow. A relaxation has settled once its forces are under 0.12 eV/Å and the next step promises under 0.03 eV, or once they are under 0.35 eV/Å and two steps have gained under 0.03 eV.", "check_against_measurements": {"summary": "This method failed its comparison with measurements on such contacts. Against 8 published barriers of cleanly laid or reacted contacts on bare 6H-SiC, it was 0.39 eV off (root mean square), and 0.18 eV too high on average. Seven more, on oxygen-covered 3C-SiC, were 0.71 eV too low. Over all 15, the difference between two contacts was 0.51 eV off, which is worse than the 0.41 eV of predicting none, and had the right sign in only 12 of 23 pairs that differ by 0.2 eV or more. Most compounds, and interface energies, are unchecked. The calculated gaps are 0.11 to 0.14 eV under the measured ones in Hara's thesis (Kyoto University). So these values are this method's, and aren't known to be a real contact's.", "properties": {}}, "notes": ["with one cell, the barrier is that of the arrangement found, and another search could give a different one", "arsenic's chemical potential is against its layers as r²SCAN relaxed them, which lie much further apart than in grey arsenic", "every interface is clean and at 0 K; the search lets the outer 3 to 4 Å of each crystal mix, which for a reactive metal can take up most or all of the contact, as that may be only 11 Å thick", "the search is short and can miss the lowest arrangement, and the barriers have no image lowering or band bending", "the k-mesh is shifted to leave out the zone's centre, so states at a band's very edge aren't sampled; a negative barrier means that the Fermi level lies in the band, and its size is rough", "VASP supplied the band edges' small steps from the k-mesh to the true extrema, and the spin–orbit shift"], "electron_barrier_eV": 0.7, "hole_barrier_eV": 1.52, "hse06_band_gap_eV": 2.22, "interface_energy_J_per_m2": 2.26, "interface_energy_with_no_reservoir_J_per_m2": 2.26, "values_are": "means over the cells", "cells_without_a_result": 0, "barrier_standard_error_eV": 0.27, "barrier_standard_error_is": "from the 0.27 eV by which such a contact's cells usually scatter", "chemical_potentials_against_the_elements_eV": {"Si": -0.36, "C": -0.36, "Pd": -0.52, "As": -0.26}, "cells": [{"contact_face": "(110)", "contact_strains_percent": [2.1, 2.1], "area_angstrom2": 53.6, "formula": "C60As28Pd14Si60", "electron_barrier_eV": 0.7, "hole_barrier_eV": 1.52, "interface_energy_J_per_m2": 2.26, "rough_electron_barriers_at_the_semiconductors_upper_and_lower_faces_from_the_field_in_its_middle_eV": [0.78, 0.62], "k_mesh": [4, 4, 1], "largest_force_eV_per_angstrom": 0.103, "relaxation_settled": true, "thickest_mixed_layer_angstrom": 0.0, "contact_atoms": 42, "contact_atoms_over_3.6_angstrom_from_the_semiconductors": 28, "structure_from_the_learned_potential": {"lattice_angstrom": [[6.157, 0.0, 0.0], [0.0, 8.707, 0.0], [-3.14, -4.347, 37.985]], "species": ["As", "As", "Pd", "As", "As", "Pd", "As", "As", "As", "As", "Pd", "As", "Pd", "C", "Si", "C", "C", "Si", "Si", "C", "Si", "C", "Si", "C", "Si", "Si", "Si", "C", "C", "C", "Si", "C", "Si", "Si", "Si", "C", "C", "C", "C", "C", "C", "Si", "Si", "Si", "Si", "Si", "C", "Si", "C", "Si", "C", "Si", "C", "Si", "C", "Si", "C", "Si", "C", "Si", "C", "Si", "C", "Si", "C", "Si", "C", "Si", "C", "Si", "C", "Si", "C", "Si", "C", "Si", "C", "Si", "C", "Si", "C", "Si", "C", "Si", "C", "Si", "C", "Si", "C", "Si", "C", "Si", "C", "Si", "C", "Si", "C", "Si", "C", "Si", "C", "Si", "C", "Si", "C", "Si", "C", "Si", "C", "Si", "Si", "C", "C", "Si", "Si", "C", "C", "C", "C", "Si", "Si", "C", "C", "Si", "Si", "Si", "Si", "Si", "C", "C", "C", "C", "Si", "As", "Pd", "Pd", "As", "As", "As", "As", "As", "Pd", "Pd", "As", "As", "As", "Pd", "Pd", "As", "As", "As", "As", "As", "Pd", "Pd", "As", "As", "As", "As", "Pd", "Pd", "As"], "cartesian_positions_angstrom": [[2.836, 4.686, -16.585], [5.838, 6.933, -16.538], [3.527, 6.83, -15.446], [1.315, 1.571, -15.422], [6.021, 3.545, -15.421], [3.642, 2.623, -15.379], [1.148, 6.807, -14.61], [4.725, 1.272, -13.606], [4.549, 5.622, -13.545], [2.876, 3.962, -13.327], [0.754, 0.35, -13.302], [3.03, 8.377, -13.294], [0.631, 4.797, -13.279], [0.034, 3.324, -11.565], [1.439, 2.12, -11.553], [3.04, 3.17, -11.543], [0.033, 7.68, -11.536], [1.442, 6.493, -11.517], [4.659, 2.276, -11.513], [3.047, 7.537, -11.516], [4.658, 6.633, -11.475], [4.621, 1.091, -10.039], [3.068, 4.351, -10.034], [4.625, 5.431, -10.03], [0.014, 4.346, -10.024], [3.064, 0.013, -10.022], [0.008, 0.005, -10.012], [1.534, 1.083, -9.989], [1.543, 5.429, -9.983], [3.082, 3.267, -8.485], [4.619, 2.178, -8.474], [3.082, 7.623, -8.482], [4.619, 6.528, -8.469], [1.539, 2.184, -8.465], [1.54, 6.536, -8.461], [6.154, 3.265, -8.471], [6.153, 7.618, -8.467], [4.618, 1.089, -6.935], [4.617, 5.442, -6.932], [1.54, 1.089, -6.93], [1.54, 5.443, -6.928], [3.079, 4.354, -6.934], [3.08, 0.002, -6.932], [-0.0, 4.354, -6.93], [-0.0, 0.0, -6.928], [4.618, 6.531, -5.388], [3.079, 3.265, -5.393], [4.618, 2.177, -5.39], [3.079, 7.62, -5.393], [1.539, 6.531, -5.387], [6.157, 3.266, -5.39], [1.539, 2.177, -5.388], [6.157, 7.62, -5.389], [0.0, 0.0, -3.848], [4.618, 5.442, -3.848], [0.0, 4.354, -3.848], [4.618, 1.088, -3.848], [3.079, 0.0, -3.848], [1.539, 5.442, -3.848], [3.079, 4.354, -3.848], [1.539, 1.088, -3.848], [1.539, 2.177, -2.309], [0.0, 7.619, -2.309], [1.539, 6.531, -2.309], [0.0, 3.265, -2.309], [4.618, 2.177, -2.309], [3.079, 7.619, -2.309], [4.618, 6.531, -2.309], [3.079, 3.265, -2.309], [3.079, 4.354, -0.77], [1.539, 1.088, -0.77], [3.079, 0.0, -0.77], [1.539, 5.442, -0.77], [6.157, 4.354, -0.77], [4.618, 1.088, -0.77], [6.157, 0.0, -0.77], [4.618, 5.442, -0.77], [4.618, 6.531, 0.77], [3.079, 3.265, 0.77], [4.618, 2.177, 0.77], [3.079, 7.619, 0.77], [1.539, 6.531, 0.77], [0.0, 3.265, 0.77], [1.539, 2.177, 0.77], [0.0, 7.619, 0.77], [0.0, 0.0, 2.309], [4.618, 5.442, 2.309], [0.0, 4.354, 2.309], [4.618, 1.088, 2.309], [3.079, 0.0, 2.309], [1.539, 5.442, 2.309], [3.079, 4.354, 2.309], [1.539, 1.088, 2.309], [1.539, 2.177, 3.848], [0.0, 7.619, 3.848], [1.539, 6.531, 3.848], [0.0, 3.265, 3.848], [4.618, 2.177, 3.848], [3.079, 7.619, 3.848], [4.618, 6.531, 3.848], [3.079, 3.265, 3.848], [3.076, 4.355, 5.393], [1.539, 1.09, 5.388], [3.08, -0.003, 5.389], [1.538, 5.439, 5.393], [0.0, 4.354, 5.398], [4.618, 1.092, 5.382], [0.001, -0.001, 5.388], [4.619, 5.438, 5.39], [4.609, 2.196, 6.916], [1.533, 2.185, 6.929], [3.085, 7.599, 6.915], [0.009, 7.602, 6.921], [1.546, 6.518, 6.942], [4.626, 6.518, 6.939], [3.066, 3.282, 6.94], [6.155, 3.28, 6.954], [4.615, 1.066, 8.396], [1.54, 1.064, 8.442], [6.128, -0.005, 8.441], [3.075, -0.017, 8.448], [4.625, 5.44, 8.5], [1.531, 5.462, 8.539], [3.097, 4.358, 8.519], [0.017, 4.355, 8.529], [1.443, 6.7, 10.006], [4.712, 2.067, 9.96], [1.708, 2.128, 9.986], [5.982, 7.652, 10.016], [0.122, 3.147, 10.012], [2.993, 7.681, 9.999], [3.231, 3.243, 10.008], [4.454, 6.525, 10.06], [5.672, 0.309, 11.498], [2.946, 0.527, 11.497], [3.763, 4.664, 11.748], [6.064, 3.855, 11.834], [1.519, 5.617, 12.054], [2.886, 2.529, 12.908], [4.527, 5.983, 13.739], [3.016, 8.044, 13.808], [0.58, 2.443, 13.846], [0.693, 6.758, 14.111], [4.443, 2.345, 14.756], [1.266, 4.44, 15.188], [1.231, 1.388, 16.042], [3.636, 0.473, 16.099], [3.786, 4.407, 15.958], [5.937, 8.099, 16.09], [2.689, 6.5, 15.746], [5.976, 4.682, 17.137], [2.603, 7.676, 17.846], [2.896, 3.598, 18.217], [0.339, 6.932, 18.334], [0.52, 2.582, 18.272], [4.325, 1.632, 18.298], [4.275, 6.884, 19.399], [1.162, 0.494, 19.458], [1.15, 5.738, 20.481], [3.513, 4.741, 20.422], [3.534, 0.398, 20.45], [5.883, 3.748, 20.452]]}, "structure_relaxed_in_r2scan": {"lattice_angstrom": [[6.157, 0.0, 0.0], [0.0, 8.707, 0.0], [-3.192, -4.354, 37.951]], "species": ["As", "As", "Pd", "As", "As", "Pd", "As", "As", "As", "As", "Pd", "As", "Pd", "C", "Si", "C", "C", "Si", "Si", "C", "Si", "C", "Si", "C", "Si", "Si", "Si", "C", "C", "C", "Si", "C", "Si", "Si", "Si", "C", "C", "C", "C", "C", "C", "Si", "Si", "Si", "Si", "Si", "C", "Si", "C", "Si", "C", "Si", "C", "Si", "C", "Si", "C", "Si", "C", "Si", "C", "Si", "C", "Si", "C", "Si", "C", "Si", "C", "Si", "C", "Si", "C", "Si", "C", "Si", "C", "Si", "C", "Si", "C", "Si", "C", "Si", "C", "Si", "C", "Si", "C", "Si", "C", "Si", "C", "Si", "C", "Si", "C", "Si", "C", "Si", "C", "Si", "C", "Si", "C", "Si", "C", "Si", "C", "Si", "Si", "C", "C", "Si", "Si", "C", "C", "C", "C", "Si", "Si", "C", "C", "Si", "Si", "Si", "Si", "Si", "C", "C", "C", "C", "Si", "As", "Pd", "Pd", "As", "As", "As", "As", "As", "Pd", "Pd", "As", "As", "As", "Pd", "Pd", "As", "As", "As", "As", "As", "Pd", "Pd", "As", "As", "As", "As", "Pd", "Pd", "As"], "cartesian_positions_angstrom": [[2.845, 4.648, -16.61], [5.842, 6.869, -16.457], [3.505, 6.804, -15.412], [1.317, 1.554, -15.392], [6.025, 3.502, -15.413], [3.638, 2.61, -15.386], [1.129, 6.803, -14.552], [4.737, 1.252, -13.613], [4.54, 5.596, -13.534], [2.884, 3.948, -13.326], [0.767, 0.34, -13.284], [3.05, 8.385, -13.289], [0.639, 4.789, -13.269], [0.033, 3.323, -11.553], [1.431, 2.109, -11.552], [3.034, 3.161, -11.548], [0.041, 7.689, -11.53], [1.444, 6.49, -11.518], [4.663, 2.275, -11.516], [3.051, 7.54, -11.526], [4.665, 6.638, -11.478], [4.622, 1.091, -10.038], [3.064, 4.353, -10.038], [4.628, 5.436, -10.031], [0.017, 4.353, -10.021], [3.06, 0.017, -10.021], [0.012, 0.01, -10.003], [1.534, 1.086, -9.98], [1.544, 5.435, -9.982], [3.082, 3.272, -8.487], [4.619, 2.18, -8.477], [3.082, 7.625, -8.483], [4.618, 6.529, -8.47], [1.54, 2.187, -8.463], [1.542, 6.538, -8.46], [6.155, 3.268, -8.469], [6.153, 7.618, -8.463], [4.617, 1.091, -6.936], [4.616, 5.443, -6.932], [1.54, 1.092, -6.928], [1.54, 5.444, -6.927], [3.079, 4.356, -6.935], [3.079, 0.004, -6.933], [-0.001, 4.354, -6.93], [-0.001, 0.0, -6.926], [4.618, 6.531, -5.388], [3.078, 3.267, -5.394], [4.618, 2.177, -5.39], [3.078, 7.621, -5.394], [1.539, 6.531, -5.386], [6.157, 3.267, -5.389], [1.539, 2.177, -5.386], [6.157, 7.62, -5.388], [0.0, 0.0, -3.848], [4.618, 5.442, -3.848], [0.0, 4.354, -3.848], [4.618, 1.088, -3.848], [3.079, 0.0, -3.848], [1.539, 5.442, -3.848], [3.079, 4.354, -3.848], [1.539, 1.088, -3.848], [1.539, 2.177, -2.309], [0.0, 7.619, -2.309], [1.539, 6.531, -2.309], [0.0, 3.265, -2.309], [4.618, 2.177, -2.309], [3.079, 7.619, -2.309], [4.618, 6.531, -2.309], [3.079, 3.265, -2.309], [3.079, 4.354, -0.77], [1.539, 1.088, -0.77], [3.079, 0.0, -0.77], [1.539, 5.442, -0.77], [6.157, 4.354, -0.77], [4.618, 1.088, -0.77], [6.157, 0.0, -0.77], [4.618, 5.442, -0.77], [4.618, 6.531, 0.77], [3.079, 3.265, 0.77], [4.618, 2.177, 0.77], [3.079, 7.619, 0.77], [1.539, 6.531, 0.77], [0.0, 3.265, 0.77], [1.539, 2.177, 0.77], [0.0, 7.619, 0.77], [0.0, 0.0, 2.309], [4.618, 5.442, 2.309], [0.0, 4.354, 2.309], [4.618, 1.088, 2.309], [3.079, 0.0, 2.309], [1.539, 5.442, 2.309], [3.079, 4.354, 2.309], [1.539, 1.088, 2.309], [1.539, 2.177, 3.848], [0.0, 7.619, 3.848], [1.539, 6.531, 3.848], [0.0, 3.265, 3.848], [4.618, 2.177, 3.848], [3.079, 7.619, 3.848], [4.618, 6.531, 3.848], [3.079, 3.265, 3.848], [3.073, 4.359, 5.389], [1.536, 1.094, 5.391], [3.076, -0.0, 5.387], [1.533, 5.445, 5.393], [-0.002, 4.356, 5.399], [4.614, 1.097, 5.384], [-0.003, 0.006, 5.391], [4.618, 5.442, 5.388], [4.608, 2.203, 6.914], [1.532, 2.188, 6.935], [3.077, 7.607, 6.915], [-0.001, 7.625, 6.934], [1.531, 6.531, 6.936], [4.623, 6.529, 6.932], [3.063, 3.288, 6.932], [6.154, 3.281, 6.958], [4.607, 1.093, 8.407], [1.542, 1.08, 8.459], [6.124, 0.021, 8.466], [3.079, 0.001, 8.444], [4.622, 5.446, 8.482], [1.516, 5.469, 8.522], [3.077, 4.391, 8.485], [-0.004, 4.341, 8.537], [1.491, 6.722, 9.961], [4.557, 2.119, 9.957], [1.692, 2.118, 10.032], [6.029, 7.646, 10.039], [0.048, 3.087, 10.066], [3.045, 7.706, 9.984], [3.148, 3.335, 9.99], [4.477, 6.526, 10.037], [5.834, 0.061, 11.683], [3.282, 0.637, 11.482], [3.735, 4.721, 11.741], [6.04, 3.884, 11.842], [1.484, 5.637, 11.984], [2.988, 2.613, 12.922], [4.305, 6.324, 13.513], [2.725, 8.163, 13.742], [0.715, 2.527, 13.893], [0.515, 7.003, 13.827], [4.6, 2.095, 14.593], [1.08, 4.782, 14.961], [1.222, 1.364, 16.063], [3.572, 0.376, 16.042], [4.321, 3.418, 16.627], [5.938, 8.098, 16.0], [3.334, 5.32, 15.636], [6.347, 4.691, 17.22], [2.762, 7.103, 17.311], [2.697, 3.512, 18.47], [0.438, 6.899, 18.274], [0.404, 2.473, 18.304], [4.17, 1.483, 18.297], [4.228, 6.83, 19.245], [1.072, 0.327, 19.408], [1.101, 5.704, 20.491], [3.463, 4.701, 20.494], [3.443, 0.303, 20.392], [5.814, 3.729, 20.481]]}}], "run_times": ["structure search with the learned potential PET-MAD (162 atoms): 1,078 s on 16 vCPUs (AMD EPYC).", "r²SCAN relaxation in our DFT code (162 atoms): 197 s on 16 vCPUs (AMD EPYC).", "r²SCAN single point in our DFT code (162 atoms): 416 s on 16 vCPUs (AMD EPYC)."]}